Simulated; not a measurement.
{"formula": "SmCuW2O8", "space_group": "P-1", "property": "dielectric response", "method": {"name": "r²SCAN perturbation theory, at 0 K", "program": "our DFT code", "known_error": "In our tests against measurements, in r²SCAN, electronic permittivities over 5, in transition metals' compounds, were typically 16% too high (12 crystals), and static ones under 20 in those compounds were 13% off (10, mostly measured at room temperature); in oxides with 4f in the core, three electronic ones were within 7% and four static ones under 30 were 1 to 22% off."}, "notes": ["In our tests on crystals that have gaps under 1.5 eV and no Pb or Bi, the electronic permittivity was up to 40% off.", "Our six compounds of Cu had electronic permittivities 15 to 38% too high.", "The indices and the reflectance, at normal incidence, hold well below the gap and above the vibrations, and the polarisability is by Clausius and Mossotti's relation. A single permittivity is a mean over directions, and the single index and the reflectance follow from the mean electronic permittivity. The principal indices are listed lowest first, and the birefringence is their spread.", "Tensors have x along a and y in the plane of a and b, and a Born tensor is that of the atom at its site's listed position, with a row for each direction of the field. An element's sites are numbered in the structure's order.", "The listed frequencies are harmonic, at Γ and transverse, with each degenerate set given once. Stability away from Γ wasn't calculated.", "The values leave out spin–orbit coupling.", "The remaining notes are on the crystal's structure and ground state.", "Sm is calculated as trivalent, with its 4f electrons held in the core, so their moment and levels are left out. Its PAW file is pslibrary's, regenerated with an added f projector that was set by agreement with VASP.", "r²SCAN binds monovalent Cu in oxides too weakly against divalent Cu and the metal, by about 0.1 eV for each Cu atom in our test against measurement. So it makes Cu₂O unstable against CuO and Cu, though the real one is stable. Sm's empty 4f level may really lie below the conduction band, and narrow the gap.", "r²SCAN puts Cu's and Ag's filled d levels too high, so such a compound's gap is typically 0.8 to 1.5 eV too narrow, and can close.", "The ground state's values with spin–orbit coupling are our DFT code's without it, plus the changes that VASP finds in r²SCAN, since our DFT code can't add it with our PAW files that hold 4f electrons in the core."], "caution": "Some of these results are doubtful; see the notes after them.", "values": {"static_permittivity": 14.2, "electronic_permittivity": 5.02, "ionic_permittivity": 9.22, "refractive_index": 2.24, "principal_refractive_indices": [2.064, 2.281, 2.365], "birefringence": 0.301, "reflectance_below_the_gap": 0.147, "electronic_polarisability_Å3_per_formula_unit": 21.3, "static_permittivity_tensor": [[14.3, 0, 0.3], [0, 14.8, -0.6], [0.3, -0.6, 13.6]], "electronic_permittivity_tensor": [[5.57, -0.05, 0.17], [-0.05, 5.19, 0.1], [0.17, 0.1, 4.29]], "born_charges_e": [{"site": "Sm", "mean": 4.98, "tensor": [[4.89, 0.64, -0.12], [0.42, 4.77, 0], [0.63, -0.17, 5.27]]}, {"site": "Cu", "mean": 0.75, "tensor": [[0.6, -0.04, -0.2], [0.09, 1.1, -0.06], [-0.09, 0.05, 0.57]]}, {"site": "W1", "mean": 5.54, "tensor": [[5.52, -0.28, -0.01], [-0.08, 5.53, -0.14], [-0.33, 0.17, 5.56]]}, {"site": "W2", "mean": 5.51, "tensor": [[5.72, -0.34, 0.55], [-0.83, 6.01, 0.64], [0.26, 0.37, 4.81]]}, {"site": "O1", "mean": -1.72, "tensor": [[-2.7, -0.52, 0.81], [-0.23, -1.1, 0.27], [0.64, 0.39, -1.35]]}, {"site": "O2", "mean": -2.49, "tensor": [[-2.86, 0.08, 0.08], [0.2, -2.39, -1.44], [-0.2, -1.15, -2.21]]}, {"site": "O3", "mean": -2.34, "tensor": [[-1.94, -0.61, -0.36], [-0.79, -3.39, -1.07], [-0.71, -1.2, -1.69]]}, {"site": "O4", "mean": -1.86, "tensor": [[-1.03, -0.12, 0.7], [-0.27, -1.9, 1.45], [0.38, 0.87, -2.64]]}, {"site": "O5", "mean": -1.79, "tensor": [[-0.83, 0.07, -0.02], [0.12, -2.69, 1.11], [0.08, 1.4, -1.84]]}, {"site": "O6", "mean": -2.47, "tensor": [[-3.51, 1.01, -0.19], [1.35, -2.24, 0.67], [0.24, 0.52, -1.65]]}, {"site": "O7", "mean": -2.02, "tensor": [[-1.7, -0.55, -1.3], [-0.46, -1.6, -0.88], [-1.07, -0.9, -2.77]]}, {"site": "O8", "mean": -2.11, "tensor": [[-2.16, 0.66, 0.07], [0.5, -2.09, -0.55], [0.18, -0.35, -2.08]]}], "infrared_active_frequencies_cm-1": [79, 91, 104, 116, 119, 142, 159, 174, 193, 203, 216, 236, 261, 284, 294, 299, 314, 324, 337, 353, 368, 381, 430, 515, 538, 589, 666, 706, 782, 805, 827, 883, 916], "permittivity_that_each_adds": [0.1, 0.54, 0.68, 0.8, 0.51, 1.04, 0.39, 0.54, 0.37, 0.13, 0.09, 0.03, 0.16, 0.09, 0.54, 0.05, 0.43, 0.28, 0.39, 0.07, 0.05, 0.08, 0.1, 0.42, 0.22, 0.43, 0.01, 0.11, 0.15, 0.14, 0.19, 0.01, 0.08], "other_optical_frequencies_cm-1": [61, 76, 78, 86, 86, 105, 115, 123, 134, 147, 171, 198, 203, 217, 226, 239, 264, 267, 313, 327, 349, 360, 376, 380, 408, 448, 510, 545, 583, 661, 702, 770, 810, 825, 892, 928], "highest_polar_longitudinal_frequency_cm-1": 956}, "structure": {"cell": {"a": 7.164, "b": 7.343, "c": 7.465, "alpha": 115.18, "beta": 115.29, "gamma": 91.39}, "sites": [["Sm", "2i", 0.1775, 0.2827, 0.4528], ["Cu", "2i", 0.2258, 0.6869, -0.0324], ["W", "2i", 0.2714, 0.3006, 0.0327], ["W", "2i", 0.3526, 0.8965, 0.6998], ["O", "2i", 0.0565, 0.3118, 0.1004], ["O", "2i", 0.1446, 0.9909, 0.8019], ["O", "2i", 0.1771, 0.6393, 0.5521], ["O", "2i", 0.1918, 0.3638, 0.8074], ["O", "2i", 0.2851, 0.9864, 0.5033], ["O", "2i", 0.39, 0.1722, 0.263], ["O", "2i", 0.4672, 0.5352, 0.2639], ["O", "2i", 0.4832, 0.8269, 0.0138]], "relaxed_in": "r²SCAN", "starting_structure": "a measured one from the Crystallography Open Database"}, "ground_state": {"method": "r²SCAN", "program": "our DFT code", "energy_above_hull_meV_per_atom": 20, "magnetic_order_without_4f_moments": "none"}, "notes_on_the_results": {"notes": ["The least direct gap is only 1.45 eV in r²SCAN, whose gaps are usually too narrow, so the electronic permittivity and the figures that grow with it may be too large. In our tests r²SCAN's ε∞ was 7% above measurement in GaAs, but 29% in Cu₂O, whose band edge has d states.", "Of the 9.22 that the ions add to the mean permittivity, 1.04 comes from the vibration at 142 cm⁻¹ (kinetic energy 48% Sm, 25% O and 20% W) and 0.80 from that at 116 cm⁻¹ (53% Sm, 29% W and 15% O). The lowest vibration that adds 0.1 or more is at 91 cm⁻¹ (75% Cu and 14% W), and adds 0.54. The polar vibrations' mean frequency, weighted by what each adds and taken over inverse squares, is 161 cm⁻¹.", "The lowest optical vibration's kinetic energy is 50% Cu and 34% W, and the highest one's 96% O.", "The structure's symmetry forbids piezoelectricity."]}, "run_times": {"this_property": ["Our DFT code, r²SCAN DFPT Γ-point phonons, permittivity and Born charges with their ground state (24 atoms, 80 k-points, 96-point k-mesh for the field's response in a reduced basis): 47 min on 16 vCPUs (AMD EPYC)."]}}